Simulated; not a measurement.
{"formula": "Cs3La2BiSe6", "space_group": "C2/m", "property": "electric field gradients and quadrupole couplings", "method": {"name": "r²SCAN+rVV10", "program": "dft", "known_error": "In our tests on 74 crystals, 83 quadrupole couplings of various elements lay typically 10% from the measured ones, and within 25% four times in five, though small ones can be far off."}, "notes": ["The gradients are for atoms at rest. Vzz is the tensor's principal value of largest size. A coupling is the size of eQVzz/h, for the isotope's tabulated quadrupole moment Q (Stone, IAEA, INDC(NDS)-0833, 2021, and for Bi arXiv:2503.19488). A site's number counts its element's sites in the structure's order. The gradients are calculated with harder PAW data than usual, which can change the gradients at elements other than Bi by about a tenth.", "Spin–orbit coupling is left out, which can move the gradients at and beside Bi. In our tests it moved some heavy elements' by next to nothing, and Bi's in Bi₂Se₃ by over half.", "The remaining notes are on the crystal's structure and ground state.", "Without spin–orbit coupling, the gap in r²SCAN+rVV10 of a compound of Pb, Bi or Po can be far wider than the real one, as it is in PbTe and Bi₂Te₃.", "With spin–orbit coupling a gap in r²SCAN+rVV10 is usually too narrow, so it needn't be nearer the real one than the gap without."], "values": {"sites": {"Cs1": {"Vzz_1e21_V_per_m2": -12.5, "asymmetry": 0.08, "isotope": "133Cs", "quadrupole_coupling_size_MHz": 1.03, "highest_NQR_line_MHz": 0.222}, "Cs2": {"Vzz_1e21_V_per_m2": -12.3, "asymmetry": 0.03, "isotope": "133Cs", "quadrupole_coupling_size_MHz": 1.02, "highest_NQR_line_MHz": 0.219}, "La": {"Vzz_1e21_V_per_m2": 4.91, "asymmetry": 0.01, "isotope": "139La", "quadrupole_coupling_size_MHz": 24.4, "highest_NQR_line_MHz": 5.24}, "Bi": {"Vzz_1e21_V_per_m2": -6.52, "asymmetry": 0.04, "Vzz_axis": "at 57° to its shortest bond (to Se)", "isotope": "209Bi", "quadrupole_coupling_size_MHz": 66.5, "highest_NQR_line_MHz": 11.1}, "Se1": {"Vzz_1e21_V_per_m2": 14.6, "asymmetry": 0.04}, "Se2": {"Vzz_1e21_V_per_m2": 14.6, "asymmetry": 0.04}}}, "structure": {"cell": {"a": 7.632, "b": 13.22, "c": 8.704, "beta": 107}, "sites": [["Cs", "2a", 0, 0, 0], ["Cs", "4g", 0, 0.3331, 0], ["La", "4h", 0, 0.1667, 0.5], ["Bi", "2d", 0, 0.5, 0.5], ["Se", "4i", 0.2357, 0, 0.6939], ["Se", "8j", 0.2291, 0.3355, 0.6936]], "relaxed_in": "r²SCAN+rVV10", "starting_structure": "a calculated one from the Alexandria database"}, "ground_state": {"method": "r²SCAN+rVV10", "program": "dft", "energy_above_hull_meV_per_atom": 2, "magnetic_order": "none"}, "notes_on_the_results": {"notes": ["By Löwdin's projections, Bi's p orbital along the axis of Vzz holds 0.75 electrons, and the two across it 0.73 each on average. These counts move charge from anions to cations, so they compare only between sites with like neighbours, and to about 0.03 electron. In our tests an imbalance of under 0.2 electron followed the gradient poorly."]}, "run_times": {"this_property": ["r²SCAN+rVV10 single point with electric field gradients (12 atoms, 100 k-points, 800 eV cutoff): 22 s on 16 vCPUs (AMD EPYC).", "r²SCAN+rVV10 single point (12 atoms, 100 k-points): 23 s on 16 vCPUs (AMD EPYC).", "Together these used 12 vCPU-minutes."]}}